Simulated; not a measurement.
{"formula": "Nd2Co2SiC", "space_group": "Immm", "property": "magnetic moments under pressure", "method": {"name": "r²SCAN, from cells of slightly less and more volume with the shape and atoms relaxed, at 0 K", "program": "our DFT code", "known_error": "In our tests of r²SCAN on three strongly magnetic metals, the net moment's fall with pressure was within 12% of the measured one in two of them, but three times too small in YFe₂, and in 29 crystals whose d ln m/d ln V was 1 or more, another meta-GGA found no magnetic order in half, and typically differed by a factor of two in the rest; none of those tests used our PAW files with 4f in the core."}, "notes": ["The remaining notes are on the crystal's structure and ground state.", "Nd is calculated as trivalent, with its 4f electrons held in the core, so their moment and levels are left out. Its PAW file is pslibrary's, regenerated with an added f projector that was set by agreement with VASP.", "r²SCAN can give a metal moments that are too large, or that the real one lacks, and can choose the wrong order."], "values": {"log_moment_slope_with_log_volume": 5.5, "hydrostatic_bulk_modulus_GPa": 104}, "structure": {"cell": {"a": 3.895, "b": 6.057, "c": 9.023}, "sites": [["Nd", "4i", 0, 0, 0.3091], ["Co", "4g", 0, 0.2069, 0], ["Si", "2b", 0, 0.5, 0.5], ["C", "2d", 0.5, 0, 0.5]], "relaxed_in": "r²SCAN", "starting_structure": "a measured one from the Crystallography Open Database"}, "ground_state": {"method": "r²SCAN", "program": "our DFT code", "energy_above_hull_meV_per_atom": 0, "magnetic_order_without_4f_moments": "antiferromagnetic"}, "notes_on_the_results": {"notes": ["With 2% less and more volume (steps of 0.02 in ln V), and the shape and atoms relaxed, in the same magnetic order, the pressure changes by +2.18 and −1.98 GPa, which is a bulk modulus of 104 GPa. Each 1% of volume changes a by 0.15%, b by 0.34% and c by 0.51%.", "The integral of the spin density's size, which is 0.41 μB per atom, changes by −11.20% when squeezed and by +10.80% when stretched, so d ln m/d ln V is 5.50."]}, "run_times": {"this_property": ["Our DFT code, r²SCAN relaxation in a fixed cell, 7 runs (12 atoms, 480 k-points, spin-polarised): from 44 s (1 step) to 1.7 min (4 steps) on 16 vCPUs (AMD EPYC), summing to 9.1 min."]}}